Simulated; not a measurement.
{"formula": "Nb3V2Ge3", "space_group": "P6_3/mcm", "property": "plasma frequency and Fermi velocity", "method": {"name": "r²SCAN", "program": "The DFT code and BoltzTraP2 26.3.1", "known_error": "In our tests on 28 metals, its plasma frequencies missed the measured ones by 13% in the median and were mostly too high, most of all in the magnets Fe and FeSn, at 1.7 and 2.6 times the measured."}, "notes": ["BoltzTraP2 interpolated the bands from 504 irreducible k-points. The sums over the Fermi surface are at 300 K, without spin–orbit coupling. The plasma frequency is Drude's, unscreened. All electrons are taken to have one mean free path λ, which isn't calculated. Correlations that make electrons heavier are left out.", "These are the figures of the magnetic order that is given, and can change much with that order."], "caution": "The crystal's structure or ground state is in some doubt; see the notes after the results.", "values": {"plasma_frequency_eV": 2.04, "rms_fermi_velocity_1e5_m_per_s": 2.09, "resistivity_times_mean_free_path_1e-16_ohm_m2": 27.2, "lowest_plasma_frequency_eV": 1.83, "highest_plasma_frequency_eV": 2.4, "resistivity_times_mean_free_path_along_best_axis_1e-16_ohm_m2": 21.1, "resistivity_times_mean_free_path_along_worst_axis_1e-16_ohm_m2": 31.8, "spin_polarisation_of_current_percent": 2}, "structure": {"cell": {"a": 7.501, "c": 5.068}, "sites": [["Nb", "6g", 0.2415, 0, 0.25], ["V", "4d", "1/3", "2/3", 0], ["Ge", "6g", 0.5982, 0, 0.25]], "relaxed_in": "r²SCAN", "starting_structure": "a calculated one from the Alexandria database"}, "ground_state": {"method": "r²SCAN", "program": "dft", "energy_above_hull_meV_per_atom": 25, "magnetic_order": "ferromagnetic", "kind_of_order_is_decided_in_this_method": false}, "notes_on_the_results": {"notes": ["The plasma frequency is 1.83 eV in the ab plane and 2.40 along c, with a root mean square of 2.04.", "The resistivity times λ is 31.8 × 10⁻¹⁶ Ω m² in the ab plane and 21.1 along c, with a harmonic mean of 27.2.", "The mean plasma frequency is 1.45 eV for the majority spin and 1.43 eV for the minority spin, which add in squares. In these sums the two spins have 0.23 and 0.33 states per eV and atom, with root-mean-square velocities of 2.34 and 1.90 × 10⁵ m/s. With one relaxation time, the current's spin polarisation is 2%, in favour of the majority spin.", "The remaining notes are on the crystal's structure and ground state.", "The magnetic order is undecided, since the lowest states are too close to rank with confidence. DFT often gives a metal weak moments that the real one lacks, so this one's may not be real."]}, "run_times": {"this_property": ["r²SCAN single point with band energies, 7 runs (16 atoms, 490 k-points, spin-polarised): from 23 s (bands at 35 k-points) to 2.0 min (bands at 320 k-points) on 16 vCPUs, summing to 5.6 min.", "BoltzTraP2, band interpolation and Boltzmann transport, 4 runs (16 atoms): from 5 s (21 bands, 35 irreducible k-points) to 8 s (22 bands, 504 irreducible k-points) on 4 vCPUs (Intel Xeon), summing to 24 s.", "Together these used 91 vCPU-minutes."]}}